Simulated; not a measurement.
{"formula": "Y8C3NS4", "space_group": "R-3m", "property": "phonon-limited electrical resistivity", "method": {"name": "Harmonic phonons and their coupling to the electrons by linear response in r²SCAN, without spin–orbit coupling, and then the Boltzmann equation, whose result our own script scales to the converged plasma energy", "program": "dft", "known_error": "In our tests it gave 0.35 to 1.6 times the measured resistivities of 37 compounds, and typically 0.85 times."}, "notes": ["The mesh of phonons stands for a supercell 13 Å wide. The electrons' smearing of 0.4 eV, with which the phonons were calculated, can hide a weak charge-density wave. For the sums over the Fermi surface, the phonons and their coupling were interpolated onto a much denser mesh.", "The resistivity that is given without an axis is the inverse of the conductivity's mean over directions, the mean free path is a mean too, and the plasma energy a root mean square.", "The wire is a square one along the best of three directions at right angles, whose walls scatter every electron diffusely. Wires in other directions may differ: in our two tests on cubic metals, they gave up to 7% more in NiAl, and about twice as much in ReO₃.", "In our tests on 20 superconductors, λ in r²SCAN was typically 1.5 times the value inferred from experiment."], "caution": "Some of these results are doubtful; see the notes after them.", "values": {"resistivity_300K_microohm_cm": 24, "resistivity_by_axis_300K_microohm_cm": {"a": 23, "c": 25}, "resistivity_rise_300K_percent_per_K": 0.43, "resistivity_77K_microohm_cm": 2.0, "resistivity_of_8nm_wire_along_best_of_three_axes_300K_microohm_cm": 67, "current_weighted_mean_free_path_300K_nm": 15, "drude_lifetime_300K_fs": 21, "electronic_thermal_conductivity_by_wiedemann_franz_300K_W_per_m_K": 31, "plasma_energy_eV": 3.1, "plasma_energy_by_axis_eV": {"a": 3.2, "c": 3.0}, "root_mean_square_fermi_speed_1e6_m_per_s": 0.71, "states_of_both_spins_at_fermi_level_per_eV_per_atom": 0.14, "electron_phonon_coupling_lambda": 0.19, "transport_electron_phonon_coupling": 0.23, "phonon_energy_below_which_half_of_the_transport_coupling_lies_meV": 32, "phonon_energy_below_which_half_of_the_resistivity_at_77K_lies_meV": 18}, "structure": {"cell": {"a": 7.39, "c": 18.93}, "sites": [["Y", "6c", 0, 0, 0.2381], ["Y", "18h", 0.1661, 0.8339, 0.0963], ["C", "9d", 0.5, 0, 0.5], ["N", "3b", 0, 0, 0.5], ["S", "3a", 0, 0, 0], ["S", "9e", 0.5, 0, 0]], "relaxed_in": "r²SCAN", "starting_structure": "a calculated one from the Alexandria database"}, "ground_state": {"method": "r²SCAN", "program": "dft", "energy_above_hull_meV_per_atom": 0, "magnetic_order": "none"}, "notes_on_the_results": {"notes": ["In μΩ cm, the resistivity is 1207 times the transport coupling, λ_tr, over the square of the plasma energy in eV, times 0.85 for how fully 300 K excites the phonons, and times 0.98 for the rest: the current favours the states that scatter least, and the bands change within kT of the Fermi level. The rise with temperature and the value at 77 K are by Ziman's formula, which at 77 K lay 10 to 80% above the full Boltzmann equation in our tests.", "The mean free path isn't scaled to the converged plasma energy, and its convergence with the mesh for the Fermi surface wasn't checked. With an eighth of the points on the mesh for the Fermi surface, the resistivity comes out 2% lower, and changes by up to 2% along single directions, and the wire's differs by 1%. The full mesh's density of states is within 3% of the converged one. The phonons' own mesh wasn't refined. The phonons were calculated directly at none of the wavevectors that would double the primitive cell, so an instability there could be missed."]}, "run_times": {"this_property": ["r²SCAN single point (16 atoms, 3×3×3 k-mesh): 7 s on 4 vCPUs (Intel Xeon).", "r²SCAN single point (16 atoms, 7×7×7 k-mesh): 9 s on 16 vCPUs (Intel Xeon).", "r²SCAN relaxation (16 atoms, 5×5×5 k-mesh, 3 steps): 12 s on 16 vCPUs (Intel Xeon).", "r²SCAN DFPT electron–phonon coupling with its ground state, Boltzmann resistivity and Eliashberg equations (16 atoms, 243 k-points, 9-point q-mesh, 4,608-point fine k- and q-mesh): 1.7 h on 60 vCPUs (Intel Xeon).", "Together these used 102 vCPU-hours."]}}